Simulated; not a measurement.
{"fragment": "CH3CH2CH2CH2", "formula": "C4H9", "face": "Co(0001)", "about": "Part of a network of reactions for the thermal atomic layer deposition of Co on itself. The slab was cut from the crystal at rev-vdW-DF2's lattice (a = 2.478, c = 4.003 Å), and is 6.0 Å thick, with its lowest 50% of atoms held. It's a magnet in rev-vdW-DF2, with up to 1.7 μB on an atom, and the learned potentials that proposed its structures take no spin. In rev-vdW-DF2's tests of this slab with Cl, CO and an adatom, a finer k-mesh than the energies' moved an energy of adsorption by up to 0.02 eV (1.2%), a wider cell (where the site was the same) by 0.01 eV (0.7%), and more held layers by 0.02 eV (0.9%), where the percentages are of those energies' mean size. r²SCAN+rVV10 makes the clean slab a stronger magnet than rev-vdW-DF2 does (1.80 μB an atom against 1.67), and can stand apart on it: counted from CH₄ and H₂, it puts a C atom 0.67 eV higher, against at most 0.13 on the pure metals without spin.", "method": "Plane-wave PAW DFT. rev-vdW-DF2 made the structures and vibrations, from starts that learned potentials proposed, and r²SCAN+rVV10, optB88-vdW and RPBE are single points on those structures. optB88-vdW is close kin to rev-vdW-DF2, so their agreement shows little, and RPBE has no dispersion, so it binds large fragments too weakly. A star marks what is adsorbed. Each fragment is alone in its cell on a clean face, where a film that grows is crowded and rough. Energies are electronic, with no zero-point energy unless they say so. The slab is Co64, with its lowest 32 atoms held, in a cell of 0.85 nm² by 25 Å, with a dipole correction. Its k-mesh is 2×2 shifted for structures and 3×3 shifted for energies, which are extrapolated from a Gaussian smearing of 0.2 eV. Each energy had a search for lower electronic states. rev-vdW-DF2's also tested for a magnet, and the other methods have spin only where it found one. Free molecules and solids were relaxed in rev-vdW-DF2 too, in cells and meshes of their own, and each method has one cutoff for them and the slab. Atoms count as bonded within 1.22 times the sum of their covalent radii plus 0.1 Å, and hollows of different stacking aren't told apart. Wavenumbers are with the slab held still, so by the reduced mass the stretch of a bond to one of its atoms is too low, by up to about half where that atom is much the lighter.", "search": "The learned potential PET-MAD relaxed 112 starts, which were made by docking it at random sites. It then tried 64 changes to the lowest. Another learned potential relaxed 144 more starts. DFT relaxed 5 of the proposed structures.", "known_errors": ["Against 9 binding energies of H, O and small molecules on Ru, Rh and Ir, derived from measurements, the mean absolute error was 0.33 eV (29% of the mean size) in rev-vdW-DF2, 0.49 (43%) in r²SCAN+rVV10, 0.33 (29%) in optB88-vdW and 0.29 (25%) in RPBE. In rev-vdW-DF2, all of them were too strong. RPBE's error is mostly that of NH₃ and two alkanes, which it binds too weakly or not at all. In rev-vdW-DF2, 7 differences between them of over 0.2 eV (0.61 on average) were 25% off, and 100% had the right sign. So rev-vdW-DF2 missed our pass mark (0.2 eV and 25%, with differences under 50% off and 85% right in sign). Trends between faces are barely tested. No measured case had a halogen, a precursor or a large ligand, or was on Mo or a compound.", "A random 75 early fragments were searched again, about three times as hard and from another seed. In rev-vdW-DF2 that found a state over 0.1 eV lower (3% of a mean formation energy) in 6 of them, by at most 0.8 eV. The larger ones among them had had about 50 to 65 starts on PET-MAD, where later ones have 112."], "first_starts_that_became_something_else_on_PET-MAD": {"CH3CH2CHCH2* + H*": 1}, "formation_energy_eV": {"reaction": "4 CH4(g) → CH3CH2CH2CH2* + 3.5 H2(g)", "rev-vdW-DF2": 2.02, "r²SCAN+rVV10": 2.07, "optB88-vdW": 2.09, "RPBE": 3.6, "range": "1.58 eV, 65% of their mean size (0.07 eV without RPBE)", "signs": "agree"}, "in_rev-vdW-DF2": {"bonded": "C to 3 Co; C to 1 Co; H to 1 Co", "bonds_to_the_slab_Å": {"C1–Co(s)": [2.14, 2.15, 2.16], "C4–Co(s)": [2.31], "H5–Co(s)": [1.8]}, "own_bonds_Å": {"C1–C4": 1.53, "C4–H5": 1.17, "C4–C7": 1.53, "C7–C10": 1.52}, "bader_charge_e": -0.32, "bader_charges_e": {"C1": -0.37, "C4": -0.02, "C7": 0.06, "C10": 0.02}, "work_function_eV": {"clean": 5.21, "with_it": 4.26}, "d_band_centre_of_the_bonded_atoms_when_clean_eV": -1.39, "moment_of_the_cell_μB": {"clean": 106.89, "with_it": 106.28}, "largest_move_of_a_slab_atom_Å": 0.13, "wavenumbers_cm-1": "54 65 113 136 183 210 264 316 358 468 567 687 815 853 966 1018 1032 1051 1123 1140 1215 1232 1262 1282 1313 1365 1415 1442 1444 1500 2172 2633 2673 2861 2919 2935 2947 2983 3012", "poses_and_their_eV_above_it_on_the_structures_mesh": [["C to 3 Co; C to 1 Co; H to 1 Co", 0.0], ["C to 3 Co; C to 1 Co; H to 1 Co", 0.05], ["C to 3 Co; H to 1 Co", 0.13]], "structure_Å": "C1 0.00 0.00 1.66; H2 -0.11 1.09 1.96; H3 -0.98 -0.47 1.97; C4 1.17 -0.61 2.44; H5 1.94 -1.18 1.76; H6 0.81 -1.45 3.07; C7 2.00 0.39 3.23; H8 1.37 0.80 4.05; H9 2.25 1.24 2.57; C10 3.28 -0.22 3.79; H11 3.93 -0.57 2.97; H12 3.07 -1.08 4.44; H13 3.85 0.52 4.37; Co(s) -1.19 -0.78 0.04; Co(s) 1.30 -0.77 0.13; Co(s) 0.06 1.39 0.04"}, "run_times": ["a search for a fragment's poses with the learned potential PET-MAD (77 atoms): 485 s on 16 vCPUs (AMD EPYC).", "relaxations with a learned potential, and not DFT (77 atoms): 10 s on one shared H100.", "rev-vdW-DF2 relaxation of a slab, 6 runs (64 to 77 atoms): 82 to 752 s each on 16 vCPUs (AMD EPYC, Intel Xeon).", "rev-vdW-DF2 single point on a slab, with a search for lower electronic states, 3 runs (64 to 77 atoms): 125 to 431 s each on 16 vCPUs (AMD EPYC, Intel Xeon).", "r²SCAN+rVV10 single point on a slab, with a search for lower electronic states, 2 runs (64 to 77 atoms): 301 to 329 s each on 16 vCPUs (AMD EPYC).", "optB88-vdW single point on a slab, with a search for lower electronic states, 2 runs (64 to 77 atoms): 136 to 205 s each on 16 vCPUs (AMD EPYC).", "RPBE single point on a slab, with a search for lower electronic states, 2 runs (64 to 77 atoms): 103 to 165 s each on 16 vCPUs (AMD EPYC).", "rev-vdW-DF2 force constants of an adsorbate by finite differences in the DFT code, 3 runs (77 atoms): 878 to 1,186 s each on 16 vCPUs (AMD EPYC)."]}